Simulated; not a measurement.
{"formula": "Rb6(AsF6)F6", "space_group": "R-3", "property": "band gap", "method": {"name": "HSE06, without phonons or spin–orbit coupling", "program": "dft", "known_error": "In our tests HSE06 and r²SCAN disagreed on which magnets are half-metals, as on Co₂MnSi and Co₂FeSi, and we have no test of one spin's gap against measurement."}, "notes": ["HSE06 exaggerates a metal's splitting of the spins, and can make a half-metal of one that really has no such gap, or no moments.", "The calculation keeps the crystal's symmetry, so it could miss a gap that needs orbitals or charges to order, or atoms to pair.", "The remaining notes are on the crystal's structure and ground state.", "r²SCAN can give a metal moments that are too large, or that the real one lacks, and can choose the wrong order."], "caution": "The crystal's structure or ground state is in some doubt; see the notes after the results.", "structure": {"cell": {"a": 10.688, "c": 13.892}, "sites": [["Rb", "18f", 0.0081, 0.2636, 0.7536], ["As", "3a", 0, 0, 0], ["F", "18f", 0.0071, 0.2547, 0.2572], ["F", "18f", 0.0728, 0.1536, 0.0721]], "relaxed_in": "r²SCAN", "starting_structure": "a calculated one from the Alexandria database"}, "values": {"band_gap_eV": 0.0, "gap_of_one_spin_eV": 6.75, "sizes_of_the_largest_moments_within_atomic_spheres_μB": {"F": 0.17}}, "ground_state": {"method": "r²SCAN", "program": "dft", "energy_above_hull_meV_per_atom": 73, "band_gap_eV": 0.0, "magnetic_order": "ferromagnetic", "kind_of_order_is_decided_in_this_method": false}, "notes_on_the_results": {"notes": ["It is a half-metal in HSE06: the majority spin has a gap of 6.75 eV, with the Fermi level about 0.9 eV above the gap's lower edge.", "In r²SCAN it is a half-metal too.", "The remaining notes are on the crystal's structure and ground state.", "The magnetic order is undecided, since the lowest states are too close to rank with confidence.", "The ground state's Fermi level lies about 0.1 eV below a gap of about 4.8 eV, with 1 hole between them for every 19 atoms. The crystal's carriers and moments are those of holes in its anions' p bands. A functional without exact exchange spreads such holes too far, and so can a hybrid on the same symmetric structure. A real crystal would probably trap them, on single anions or in bonds between two, and not be a magnetic metal."]}, "run_times": {"this_property": ["HSE06 single point with band energies (19 atoms, 32 k-points, bands at 6 k-points, spin-polarised): 2.5 min on 16 vCPUs (Intel Xeon)."]}}